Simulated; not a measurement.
{"formula": "TbAl3(BO3)4", "space_group": "R32", "property": "electronic permittivity and Born charges", "method": {"name": "HSE06 perturbation theory, with the ions held, on the structure from r²SCAN", "program": "our DFT code", "known_error": "In our tests of HSE06 on 19 crystals without moments, the electronic permittivity was typically 2% from the measured one, and at worst 35% too low, but no tested crystal had 4f in the core."}, "notes": ["The indices and the reflectance, at normal incidence, hold well below the gap and above the vibrations, and the polarisability is by Clausius and Mossotti's relation. A single permittivity is a mean over directions, and the single index and the reflectance follow from the mean electronic permittivity. The principal indices are listed lowest first, and the birefringence is their spread.", "Tensors have x along a and y in the plane of a and b, and a Born tensor is that of the atom at its site's listed position, with a row for each direction of the field. An element's sites are numbered in the structure's order.", "The structure's stability wasn't tested in HSE06.", "The remaining notes are on the crystal's structure and ground state.", "Tb is calculated as trivalent, with its 4f electrons held in the core, so their moment and levels are left out. Its PAW file is pslibrary's, regenerated with an added f projector that was set by agreement with VASP.", "Tb's filled 4f level can really lie above the anions' bands, and narrow the gap greatly.", "The gap in r²SCAN is usually too narrow, unless a real 4f level lies inside it."], "values": {"electronic_permittivity": 3.02, "refractive_index": 1.74, "principal_refractive_indices": [1.69, 1.763, 1.763], "birefringence": 0.073, "reflectance_below_the_gap": 0.073, "electronic_polarisability_Å3_per_formula_unit": 17.3, "electronic_permittivity_tensor": [[3.11, 0, 0], [0, 3.11, 0], [0, 0, 2.86]], "born_charges_e": [{"site": "Tb", "mean": 3.81, "tensor": [[3.85, 0, 0], [0, 3.85, 0], [0, 0, 3.73]]}, {"site": "Al", "mean": 3.22, "tensor": [[3.2, 0, 0], [0, 3.26, 0.05], [0, 0.08, 3.19]]}, {"site": "B1", "mean": 2.28, "tensor": [[2.86, 0, 0], [0, 2.86, 0], [0, 0, 1.11]]}, {"site": "B2", "mean": 2.22, "tensor": [[2.53, 0, 0], [0, 2.94, 0.15], [0, -0.03, 1.2]]}, {"site": "O1", "mean": -1.86, "tensor": [[-2.52, 0, 0], [0, -1.62, -0.13], [0, -0.07, -1.43]]}, {"site": "O2", "mean": -1.83, "tensor": [[-2.6, 0, 0], [0, -1.43, -0.26], [0, -0.21, -1.46]]}, {"site": "O3", "mean": -1.89, "tensor": [[-2.48, 0.08, -0.12], [0.09, -1.65, -0.35], [-0.09, -0.35, -1.56]]}]}, "structure": {"cell": {"a": 9.291, "c": 7.231}, "sites": [["Tb", "3a", 0, 0, 0], ["Al", "9d", 0.5558, 0, 0], ["B", "3b", 0, 0, 0.5], ["B", "9e", 0.4428, 0, 0.5], ["O", "9e", 0.5912, 0, 0.5], ["O", "9e", 0.8512, 0, 0.5], ["O", "18f", 0.0332, 0.2175, 0.1885]], "relaxed_in": "r²SCAN", "starting_structure": "a measured one from the Crystallography Open Database"}, "ground_state": {"method": "r²SCAN", "program": "our DFT code", "energy_above_hull_meV_per_atom": 0, "magnetic_order_without_4f_moments": "none"}, "run_times": {"this_property": ["Our DFT code, HSE06 single point (20 atoms, 3×3×3 k-mesh): 24 s on 16 vCPUs (AMD EPYC).", "Our DFT code, HSE06 DFPT permittivity and Born charges with their ground state (20 atoms, 3×3×3 k-mesh): 3.3 min on 16 vCPUs (AMD EPYC).", "Together these used 59 vCPU-minutes."]}}